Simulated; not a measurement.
{"formula": "BiInO3", "space_group": "R-3", "property": "refractive index and optical absorption", "method": {"name": "r²SCAN by independent particles, moved to HSE06's gap, without excitons, local fields, phonons or spin–orbit coupling", "program": "dft", "known_error": "In our tests on 54 crystals with direct gaps over 1.2 eV, it missed the refractive index measured below the gap by 3% on average, while Abbe numbers were about a quarter too high, and absorption near the edge was often only half the measured."}, "notes": ["If p, d or f levels of Bi form a band edge, spin–orbit coupling mixes them, which can brighten a weak or forbidden transition, though not one that parity forbids, and can shrink the spread between polarisations.", "The onsets share the error of HSE06's gap. In our tests on 56 compounds of Tl, Pb or Bi, HSE06 without spin–orbit coupling missed the measured gap by 0.5 eV on average, and was usually too wide.", "Coordinates of k are in the reciprocal axes of the conventional cell.", "The remaining notes are on the crystal's structure and ground state.", "The gap of an oxide of Zn, Cd, In or tetravalent Sn in r²SCAN is often half the real one.", "With spin–orbit coupling a gap in r²SCAN is usually too narrow, so it needn't be nearer the real one than the gap without."], "caution": "Some of these results are doubtful; see the notes after them.", "values": {"refractive_index_at_long_wavelengths": 2.31, "electronic_permittivity": 5.35, "refractive_index_at_589_nm": 2.42, "refractive_index_at_589_nm_by_polarisation": {"across c": 2.43, "along c": 2.41}, "birefringence_at_long_wavelengths": 0.03, "birefringence_at_589_nm": 0.019, "abbe_number": 15, "onset_of_direct_absorption_at_1_per_μm_eV": 3.12, "onset_above_band_gap_eV": 0.27, "onset_of_direct_absorption_at_10_per_μm_eV": 4.01, "direct_absorption_at_589_nm_per_μm": 0, "efficiency_of_an_ideal_solar_cell_0.5_μm_thick_by_direct_absorption_percent": 3.4}, "structure": {"cell": {"a": 5.832, "c": 14.595}, "sites": [["Bi", "6c", 0, 0, 0.1367], ["In", "6c", 0, 0, 0.3568], ["O", "18f", 0.0425, 0.2968, 0.2491]], "relaxed_in": "r²SCAN", "starting_structure": "a calculated one from the Open Quantum Materials Database"}, "ground_state": {"method": "r²SCAN", "program": "dft", "energy_above_hull_meV_per_atom": 81, "magnetic_order": "none"}, "notes_on_the_results": {"notes": ["Every transition is moved up by 0.70 eV, which makes the least direct gap 2.85 eV, as in HSE06. That is also its band gap.", "The transition across r²SCAN's least direct gap, at the zone-boundary point k = (0, 0, 1.5), is forbidden or nearly so: its Kane energy 2|p|²/m is under 0.01 eV. The first transition at that point whose mean Kane energy is 1 eV or more lies 0.29 eV higher.", "Some polarisation reaches 1 per μm at 3.11 eV, and at 3.32 eV all of them do, a spread of 0.22 eV. By axis, it is first reached at 3.32 eV across c and 3.11 eV along c.", "Up to 10 eV, the mean ε₂, smoothed by 0.1 eV, has peaks of 4.3 at 4.3 eV, 7.5 at 5.7 eV, 7.4 at 6.3 eV and 4.6 at 8.8 eV.", "Sunlight (AM1.5G) offers 2.8 mA/cm² above the band gap of 2.85 eV, of which a film 500 nm thick on a mirror, with no reflection at its front, absorbs 1.5. With only the radiative loss of a perfect absorber with that gap, a film's efficiency would be 3.4%.", "Spin–orbit coupling, which is left out, narrows the least direct gap by 0.17 eV, and may move the onsets by as much. The Abbe number would be lower, with the edge so near to blue light.", "The remaining notes are on the crystal's structure and ground state.", "Another structure of this formula, one from the Materials Project in space group Pna2_1, lies 52 meV per atom below the crystal."]}, "run_times": {"this_property": ["HSE06 single point (10 atoms, 4×4×4 k-mesh): 10 s on 16 vCPUs (AMD EPYC).", "r²SCAN single point with independent-particle optics (10 atoms, 5×5×5 k-mesh, 78 bands, k·p interpolation between the k-points): 24 s on 4 vCPUs (AMD EPYC).", "r²SCAN single point with independent-particle optics (10 atoms, 5×5×5 k-mesh, 1 k-point for the optics, 15 empty bands): 8 s on 4 vCPUs (AMD EPYC).", "Together these used 4.8 vCPU-minutes."]}}